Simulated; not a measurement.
{"formula": "RbK3H4", "space_group": "I4/mmm", "property": "Bader charges", "method": {"name": "r²SCAN, with Bader's analysis of the density", "program": "our DFT code", "known_error": "In our tests on over 100 crystals, our DFT code's and VASP's mean charges of an element differed by 0.01 e in the median, and by about 0.3 e at most, in perchlorates, where our DFT code's match a calculation with all the electrons."}, "notes": ["A Bader charge is not an oxidation state: in a salt it's usually smaller, and in an alloy it also counts how the atoms share the space.", "Our own script averages the atoms' charges, and gives any maximum of the density on a bond between two like atoms of a non-metal or metalloid to those atoms.", "The remaining notes are on the crystal's structure and ground state.", "The gap in r²SCAN is typically 20 to 30% too narrow, by our tests."], "structure": {"cell": {"a": 5.759, "c": 11.485}, "sites": [["Rb", "2a", 0, 0, 0], ["K", "2b", 0, 0, 0.5], ["K", "4d", 0, 0.5, 0.25], ["H", "4c", 0, 0.5, 0], ["H", "4e", 0, 0, 0.2582]], "relaxed_in": "r²SCAN", "starting_structure": "a calculated one from the Alexandria database"}, "values": {"mean_charges_e": {"Rb": 0.76, "K": 0.79, "H": -0.78}, "mean_basin_volumes_Å3": {"Rb": 31.0, "K": 24.6, "H": 21.4}}, "ground_state": {"method": "r²SCAN", "program": "our DFT code", "energy_above_hull_meV_per_atom": 6, "magnetic_order": "none"}, "run_times": {"this_property": ["Our DFT code, r²SCAN single point with Bader charges (8 atoms, 200 k-points): 10 s on 4 vCPUs (Intel Xeon)."]}}